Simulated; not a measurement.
{"formula": "Y2As4O9", "space_group": "P-1", "property": "surface energy and band edges", "of": {"face": "(0 1 0)", "termination": "O, with Y at 0.31 Å beneath it as cut"}, "method": {"name": "r²SCAN on a slab, with HSE06 for the band edges that are marked so", "program": "dft", "known_error": "In our tests on ten faces, ionisation energies were on average 0.4 eV off in HSE06 and 0.8 in r²SCAN, and up to 1.1 and 1.7 too low (MgO), and seven faces' affinities 0.3 and 0.4 eV off on average, and up to 0.9 and 1.2; the surface energy is untested."}, "notes": ["The cut parts groups that share a corner in the crystal, and leaves the bridging O on only one of them. Such a face may bond again in a way that wasn't found, and lie much lower.", "The band edges are the crystal's own, and leave out the face's states in the gap.", "The cut breaks 9.6 Y–O (2.35 to 2.48 Å) and 6.4 As–O (1.85 to 1.86 Å) bonds per nm², for the two new faces together.", "The slab is bare and stoichiometric. A learned potential (PET-OMat) chose its cut and starting positions, from which r²SCAN relaxed it, with its middle held. A reconstruction may have been missed.", "The remaining notes are on the crystal's structure and ground state.", "The gap in r²SCAN is typically 20 to 30% too narrow, by our tests."], "caution": "Some of these results are doubtful; see the notes after them.", "values": {"surface_energy_J_per_m2": 0.8, "ionisation_energy_eV": 6.01, "electron_affinity_eV": 2.41, "ionisation_energy_hse06_eV": 6.48, "electron_affinity_hse06_eV": 2.1, "gap_at_face_eV": 3.02, "filled_surface_states_above_valence_top_eV": 0.15, "empty_surface_states_below_conduction_bottom_eV": 0.42, "tensile_surface_stress_averaged_over_directions_N_per_m": 0.2, "outer_atoms_move_out_from_slab_middle_A": {"O": -0.23}}, "structure": {"cell": {"a": 6.7, "b": 7.444, "c": 9.613, "alpha": 95.73, "beta": 104.07, "gamma": 104.51}, "sites": [["Y", "2i", 0.2224, 0.0318, 0.409], ["Y", "2i", 0.2565, 0.5594, 0.3813], ["As", "2i", 0.1849, 0.2714, 0.0715], ["As", "2i", 0.2433, 0.4177, 0.7112], ["As", "2i", 0.3077, 0.8525, 0.7047], ["As", "2i", 0.3212, 0.743, 0.0846], ["O", "2i", 0.014, 0.729, 0.3332], ["O", "2i", 0.1001, 0.829, 0.0004], ["O", "2i", 0.1249, 0.6041, 0.645], ["O", "2i", 0.1274, 0.966, 0.6232], ["O", "2i", 0.1774, 0.5156, 0.1223], ["O", "2i", 0.2189, 0.247, 0.2528], ["O", "2i", 0.3427, 0.3743, 0.559], ["O", "2i", 0.3745, 0.8426, 0.2644], ["O", "2i", 0.4103, 0.8296, 0.5505]], "relaxed_in": "r²SCAN", "starting_structure": "a guess, made by putting other elements into another crystal's structure, and relaxing or resizing it with learned potentials", "slab": {"atoms": 90, "thickness_A": 21.3, "surface_cell": {"a": 6.7, "b": 9.61, "gamma": 75.9}}}, "ground_state": {"method": "r²SCAN", "program": "dft", "energy_above_hull_meV_per_atom": 8, "magnetic_order": "none"}, "notes_on_the_results": {"notes": ["Relaxing forms new As–O bonds of 1.88 Å in place of severed ones.", "It moves O atoms by up to 1.4 Å, so the values are of a face that has rearranged, and may no longer end as it was cut.", "Another cut of this face gives 0.73 J/m²."]}, "run_times": {"this_property": ["The learned potential PET-OMat, first guess at the structure, which DFT may not use (30 atoms): 13 s on 4 vCPUs (AMD EPYC).", "The learned potential PET-OMat, screening and relaxations of candidate slabs, 4 runs: from 4.0 min (at most 128 atoms, 1 face) to 13 min (at most 128 atoms, 14 faces) on 16 vCPUs (Intel Xeon), summing to 30 min.", "r²SCAN relaxation in a fixed cell, 8 runs (6 k-points, cell with vacuum): from 43 s (60 atoms, 6 steps) to 2.7 min (90 atoms, 10 steps) on 16 vCPUs (Intel Xeon), summing to 13 min.", "r²SCAN single point, 13 runs: from 5 s (30 atoms, 30 k-points) to 71 s (90 atoms, 6 k-points, cell with vacuum) on 16 vCPUs, summing to 7.6 min.", "r²SCAN single point with band energies, 4 runs (90 atoms, bands at 17 k-points, cell with vacuum): from 1.9 min (6 k-points) to 3.4 min (9 k-points) on 16 vCPUs (Intel Xeon), summing to 11 min.", "r²SCAN single point with band energies, 2 runs (30 atoms, 18 k-points, bands at 1 k-point): 11 s each on 4 vCPUs (AMD EPYC).", "HSE06 single point with band energies (30 atoms, 18 k-points, bands at 1 k-point): 40 s on 16 vCPUs (Intel Xeon).", "HSE06 single point, 2 runs (60 atoms, 4 k-points, cell with vacuum): 2.0 to 2.1 min each on 16 vCPUs (Intel Xeon).", "Together these used 18 vCPU-hours.", "These runs were for 4 cuts of its faces together."]}}